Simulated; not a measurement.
{"formula": "Nd2Zn15Ge2", "space_group": "R-3m", "property": "orbital make-up of the electronic states", "method": {"name": "r²SCAN, with Löwdin's projections of the states", "program": "our DFT code", "known_error": "In our tests on 61 crystals, our DFT code and VASP agreed within 0.05 eV on a centre and 1 point on a share nine times in ten, but another choice of orbitals often changes a share by 10 to 60% of itself, and typically moves a centre by 0.1 eV, or by 0.3 for an early metal's d and 0.7 for a metal's p."}, "notes": ["Our DFT code projects the states on free atoms' orbitals, made orthogonal by Löwdin's method, and our own script averages over energy, so counts and shares are approximate.", "A shell's centre is the mean energy of the middle 80% of its filled states, over all its element's atoms, and its marks are the means around their 10% and 90% points. Its count includes its share of the bonds, so a formally empty shell has one too.", "In our tests against measurement (in arXiv:1505.05245 and arXiv:2007.11150), r²SCAN put the d states of Zn and Cd 1.6 to 3.2 eV too high.", "Energies are from the Fermi level, and states are counted down to −17 eV. A shell may have gaps between its marks, so its centre is a mean and needn't be a level. Weight in a distant band can pull a mark far out, and the centre too.", "Densities of states are of both spins, and are converged to about 5%, except beside narrow peaks and in dips. Those at the Fermi level are averaged over about 0.1 eV, so beside a steep edge they take in its tail.", "The d shell of Nd is wide enough to take in part of the neighbours' states, so its weight in the filled states and at the Fermi level can be too high.", "The remaining notes are on the crystal's structure and ground state.", "Nd is calculated as trivalent, with its 4f electrons held in the core, so their moment and levels are left out. Its PAW file is pslibrary's, regenerated with an added f projector that was set by agreement with VASP."], "caution": "Some of these results are doubtful; see the notes after them.", "values": {"filled_shells": {"Nd 5d": {"electrons_per_atom": 3.2, "centre_eV": -2.61, "lower_mark_eV": -7.1, "upper_mark_eV": -0.5}, "Zn 3d": {"electrons_per_atom": 10.0, "centre_eV": -7.97, "lower_mark_eV": -8.6, "upper_mark_eV": -7.4}, "Ge 4s": {"electrons_per_atom": 1.6, "centre_eV": -8.98, "lower_mark_eV": -11.7, "upper_mark_eV": -4.0}, "Ge 4p": {"electrons_per_atom": 3.4, "centre_eV": -4.02, "lower_mark_eV": -8.6, "upper_mark_eV": -1.3}}, "states_at_the_fermi_level_per_eV_per_atom": 0.23, "mean_states_per_eV_per_atom_in_ranges_from_the_fermi_level": {"−1.5 to 0 eV": 0.26, "−0.3 to 0 eV": 0.26, "0 to 0.3 eV": 0.23, "0 to 1.5 eV": 0.31}, "shares_at_the_fermi_level_percent": {"Nd 5d": 29, "Ge 4p": 8, "Ge 4s": 3, "Zn 3d": 2, "the rest": 58}, "states_at_the_fermi_level_per_eV_per_atom_of_its_element": {"Nd 5d": 0.65, "Zn 3d": 0.006, "Ge 4s": 0.066, "Ge 4p": 0.18}}, "structure": {"cell": {"a": 9.184, "c": 12.744}, "sites": [["Nd", "6c", 0, 0, 0.3331], ["Zn", "9d", 0.5, 0, 0.5], ["Zn", "18f", 0.3132, 0, 0], ["Zn", "18h", 0.1603, 0.8397, 0.4919], ["Ge", "6c", 0, 0, 0.0986]], "relaxed_in": "r²SCAN", "starting_structure": "a measured one from the Crystallography Open Database"}, "ground_state": {"method": "r²SCAN", "program": "our DFT code", "energy_above_hull_meV_per_atom": 74, "magnetic_order_without_4f_moments": "none"}, "notes_on_the_results": {"notes": ["Within 1.5 eV of the Fermi level the density of states, per eV and atom and averaged over about 0.1 eV, is highest (0.42) at +1.20 eV. Within 1.5 eV of the Fermi level it is lowest (0.19) at −0.65 eV.", "The rest of the states lies in shells that aren't named, such as most elements' outer s, or in no orbital, as between the atoms. At the Fermi level it is so large that the named shells are a poor description. Most metals' empty p shells aren't projected on, so their neighbours' counts and shares take in part of that weight."]}, "run_times": {"this_property": ["Our DFT code, r²SCAN single point with density of states (19 atoms, 6×6×6 k-mesh, 10×10×10 k-mesh for the density of states): 54 s on 16 vCPUs (AMD EPYC)."]}}